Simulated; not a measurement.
{"formula": "Sr3MoN4", "space_group": "C2/c", "property": "large polarons", "method": {"name": "r²SCAN, by Fröhlich's model and Feynman's solution of it, from the band masses, the Born charges and the vibrations at Γ", "program": "dft", "known_error": "In our tests on six simple semiconductors and halides, the electrons' coupling lay within 20% of the value that follows from measurements in five (listed by Devreese, arXiv:cond-mat/0004497) and was half of it in CuCl (whose measured phonon we took from memory), and holes, edges of d or f bands and compounds of Pb, Bi or Po weren't tested."}, "notes": ["Masses are in electron masses, at the polar phonons' energy from each band edge, and α is the Fröhlich coupling. The model leaves out short-range forces, which can trap a carrier whatever its α.", "The remaining notes are on the crystal's structure and ground state.", "The gap in r²SCAN is typically 20 to 30% too narrow, by our tests."], "values": {"electron_frohlich_coupling": 2.53, "electron_polaron_binding_meV": 117, "electron_polaron_mass_m_e": 2.0, "hole_frohlich_coupling": 8.18, "hole_polaron_binding_meV": null, "hole_polaron_mass_m_e": null, "mean_longitudinal_polar_phonon_meV": 45}, "structure": {"cell": {"a": 17.855, "b": 10.307, "c": 9.899, "beta": 98}, "sites": [["Sr", "4e", 0, 0.0136, 0.25], ["Sr", "8f", 0.0219, 0.3392, 0.588], ["Sr", "8f", 0.1537, 0.2344, 0.0998], ["Sr", "8f", 0.1773, 0.1279, 0.4542], ["Sr", "8f", 0.1859, 0.4651, 0.7983], ["Mo", "4e", 0, 0.3346, 0.25], ["Mo", "8f", 0.1758, 0.1479, 0.7882], ["N", "8f", 0.0505, 0.2224, 0.3776], ["N", "8f", 0.065, 0.4335, 0.1568], ["N", "8f", 0.0978, 0.2536, 0.8359], ["N", "8f", 0.1396, 0.0023, 0.6921], ["N", "8f", 0.2348, 0.2468, 0.684], ["N", "8f", 0.2396, 0.0947, 0.9432]], "relaxed_in": "r²SCAN", "starting_structure": "a measured one from the Crystallography Open Database"}, "ground_state": {"method": "r²SCAN", "program": "dft", "energy_above_hull_meV_per_atom": 0, "magnetic_order": "none"}, "notes_on_the_results": {"notes": ["ε∞ is 4.83 and ε₀ is 12.8, and 1/ε∞ − 1/ε₀, as a mean over directions, is 0.129. The longitudinal polar modes that screen most lie between 22 and 100 meV. One mean stands for them only roughly.", "Electrons, at Γ: the conductivity mass is 1.2, and α uses ⟨√m⟩² = 1.1. Summed over the polar modes, α is 2.53, and with a mean phonon of 45 meV the length √(ħ/2mω) is 8.7 Å. The polaron is bound by 117 meV, and its mass is 2.0.", "Holes, at Γ: the conductivity mass is 13, and α uses ⟨√m⟩² = 12. Summed over the polar modes, α is 8.18, and with a mean phonon of 45 meV the length √(ħ/2mω) is 2.7 Å. The polaron is bound by 447 meV, and its mass is 610. With the band's anisotropy, the coupling adds to the polaron's mass, to first order, as α = 9.88 would in a round band. By direction and band, the masses run from about 3.2 to 26 or more, so one mass stands for them only roughly. The polaron's binding and mass count as no value, since so strongly coupled a carrier may well trap itself and hop, which a large polaron's model doesn't describe. Many carriers would lie further from the edge than the band was followed, so the conductivity mass and the polaron's mass are rough.", "Each band within 0.12 eV of an edge is calculated out to 0.4 Å⁻¹ from it, and interpolated smoothly between the calculated directions. The conductivity mass is from the carriers' mean squared speed in those bands, by Boltzmann's weights. Their kT is set to two fifths of the phonons' energy, so that a parabolic band's current would be carried at that energy.", "For the coupling and the range of masses, a band is taken as a parabola in each direction, which understates α and the polaron's mass where it flattens further out. Where it doesn't reach the phonons' energy, the parabola is fitted where it comes nearest to that, and is rough. In the coupling, a split-off band counts by its Boltzmann factor at 300 K, or is left out if it's over 0.04 eV away and flat in some direction. A polaron's mass is the conductivity mass times the factor that Feynman's whole solution gives for the ellipsoid that best fits its band."]}, "run_times": {"this_property": ["r²SCAN DFPT Γ-point phonons, permittivity and Born charges with their ground state (48 atoms, 24 k-points, further k-points of its own for the field's response): 12 s on one H100 GPU.", "r²SCAN single point with band energies (48 atoms, 18 k-points, bands at 105 k-points): 2.3 min on 16 vCPUs (Intel Xeon).", "Together these used 37 vCPU-minutes and 12 s of an H100."]}}